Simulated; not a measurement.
{"formula": "CdAl4Sb4S", "space_group": "R3m", "property": "point defect", "of": {"defect": "S vacancy"}, "method": {"name": "DD-RSH-CAM supercell at one k-point, with the atoms held where r²SCAN+rVV10 left them after a search in PBEsol, and corrected for its size", "program": "Our DFT code for the hybrid's energies, with VASP 6.6.1 for the search and the defect's orbitals, our DFT code for the band gap and the permittivities, and pydefect 0.10.1 for the correction", "known_error": "Seven anion vacancies' levels were 0.2 eV from measured ones on average. Those checks against measurement, and any on this hybrid's levels in the notes, took its energies from VASP, and weren't repeated with our DFT code's, which are used here."}, "notes": ["Charges from +2 to 0 were calculated, in a supercell of 70 atoms whose images lie 11.4 Å apart. There, at one mean-value k-point, away from Γ, VASP relaxed seven defect structures with PBEsol, and then, with r²SCAN+rVV10, the best at each charge that the defect held. A relaxation stops, often at its first step in the second functional, once it is predicted to gain under 4 meV more in the first or 8 meV in the second, and that gain is counted. One that runs out of steps may have up to 50 meV left. The size correction (after Kumagai and Oba) uses a static permittivity of 11.3.", "The remaining notes are on the crystal's structure and ground state.", "Without spin–orbit coupling, a narrow gap in r²SCAN+rVV10 of a compound of Sb, Te, Hg or Tl can be too wide as well as too narrow.", "With spin–orbit coupling a gap in r²SCAN+rVV10 is usually too narrow, so it needn't be nearer the real one than the gap without."], "caution": "Some of these results are doubtful; see the notes after them.", "values": {"host_band_gap_eV": 1.46, "stable_charges": null, "transition_levels": [{"charges": "+2/0", "above_valence_band_eV": 0.15, "below_conduction_band_eV": 1.3}]}, "structure": {"cell": {"a": 4.325, "c": 52.529}, "sites": [["Cd", "3a", 0, 0, 0], ["Al", "3a", 0, 0, 0.1961], ["Al", "3a", 0, 0, 0.3936], ["Al", "3a", 0, 0, 0.5973], ["Al", "3a", 0, 0, 0.7948], ["Sb", "3a", 0, 0, 0.1452], ["Sb", "3a", 0, 0, 0.5465], ["Sb", "3a", 0, 0, 0.744], ["Sb", "3a", 0, 0, 0.9475], ["S", "3a", 0, 0, 0.3504]], "relaxed_in": "r²SCAN+rVV10", "starting_structure": "a calculated one, made by putting other elements into a structure from the Materials Project or the Crystallography Open Database and relaxing it with the learned potential PET-OMat"}, "ground_state": {"method": "r²SCAN+rVV10", "program": "our DFT code", "energy_above_hull_meV_per_atom": 16, "magnetic_order": "none"}, "notes_on_the_results": {"notes": ["VASP then ran DD-RSH-CAM on three of the defect's structures and on the perfect cell, with the atoms held. Those are the states that were stable in r²SCAN or might become so, and the hybrid hasn't tested any other charge. The valence-band top is the perfect cell's highest level, moved by r²SCAN's step from its k-point to the true top, and the gap of 1.5 eV is DD-RSH-CAM's by our DFT code. These values leave out spin–orbit coupling, which narrows the ground state's gap by 0.20 eV. DD-RSH-CAM's share of exact exchange falls from 100% at short range to 11% at long range, which is the inverse of the crystal's electronic permittivity, and is half way between at 0.4 Å. Our DFT code then ran each of VASP's DD-RSH-CAM supercells again, with its own PAW files, starting from VASP's spins, and sought no other spin. The hybrid's energies and forces, the potentials for its size corrections and the perfect cell's levels are all our DFT code's. VASP's runs give only the shapes and heights of the defect's orbitals, which decide whether a state counts, and the atoms' shares of the spin.", "The study in r²SCAN has these doubts. A separate search, for the crystal's doping limits, found this defect lower, with a formation energy at the valence-band top of 2.60 eV at a charge of −1 and 3.67 eV at −2. So which charges are stable isn't settled, nor is any level or energy that this undercuts. The hybrid ran only on its structures, so a level beside a charge of −1 and −2 isn't settled here either.", "As the Fermi level rises through the gap, the defect's charge seems to go from +2 to 0. (+2/0) lies 0.15 eV above the valence-band top and 1.30 eV below the conduction-band bottom. It takes more than one electron at once (negative U), and there the charge +1 lies 0.23 eV higher. No negative state was found to be stable in the gap.", "Counting from the valence-band top, the study from r²SCAN+rVV10's energies, in HSE06's gap of 1.3 eV, has no level in the gap.", "At a charge of +2, its nearest Al (at first 2.27 Å away) moves about 0.55 Å outwards, and its 3 nearest Cd (at first 2.65 Å away) move about 0.65 Å outwards. At a charge of 0, its nearest Al (at first 2.27 Å away) moves about 0.4 Å inwards, and its 3 nearest Cd (at first 2.65 Å away) move by up to 0.5 Å outwards and 0.8 Å inwards.", "No run was made at a negative charge, since the search stops where PBEsol shows no level of the defect's own for more electrons, so such a state isn't ruled out. That near the valence-band top, and at so high a charge, (+2/0) may not lie in the gap at all, given the error of the correction for the cell's size. Not every starting structure settled in the search for a distortion that traps an electron at a charge of +2, so a lower state at a charge of +1 may have been missed."]}, "run_times": {"this_property": ["Our DFT code, r²SCAN DFPT permittivity and Born charges with their ground state (10 atoms, 100 k-points, 200-point k-mesh for the density and further k-points of its own for the field's response): 58 s on 16 vCPUs (AMD EPYC).", "Our DFT code, RPA@r²SCAN dielectric matrix at one q-point with its ground state (10 atoms, 4 k-points, 1,183 empty bands, 150 eV screening cutoff): 23 s on 16 vCPUs (Intel Xeon).", "Our DFT code, DD-RSH-CAM single point (10 atoms, 64 k-points): 63 s on 16 vCPUs (Intel Xeon).", "Our DFT code, r²SCAN single point, 2 runs (10 atoms): 10 s (49 k-points) and 15 s (169 k-points) on 4 vCPUs (AMD EPYC).", "Our DFT code, r²SCAN single point with band energies, 2 runs (10 atoms, 49 k-points): 8 s (bands at 3 k-points) and 13 s (bands at 28 k-points) on 4 vCPUs (AMD EPYC).", "Our DFT code, HSE06 single point (10 atoms, 64 k-points): 55 s on 16 vCPUs (Intel Xeon).", "Our DFT code, r²SCAN single point with band energies (10 atoms, 100 k-points, bands at 4 k-points): 16 s on 4 vCPUs (Intel Xeon Platinum 8124M).", "Our DFT code, r²SCAN DFPT Γ-point phonons, permittivity and Born charges with their ground state (10 atoms, 100 k-points, 200-point k-mesh for the density and further k-points of its own for the field's response): 5.7 min on 4 vCPUs (Intel Xeon 6975P-C).", "pydefect, finite-size charge corrections, 13 runs: 2 to 4 s each on 4 vCPUs, summing to 32 s.", "Our DFT code, DD-RSH-CAM single point of a supercell, 4 runs (1 k-point): from 2.7 min to 9.0 min (both of those: 69 atoms) on 4 vCPUs (Intel Xeon), summing to 26 min.", "Its runs, timed or not, include those on the perfect crystal, and the semilocal search for the defect's structures."]}}